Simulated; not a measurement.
{"formula": "Mg3Ag7Zn2", "space_group": "I4/mmm", "property": "electric field gradients and quadrupole couplings", "method": {"name": "r²SCAN", "program": "dft", "known_error": "In our tests on 74 crystals, 83 quadrupole couplings of various elements lay typically 10% from the measured ones, and within 25% four times in five, though small ones can be far off."}, "caution": "Some of these results are doubtful; see the notes after them.", "values": {"sites": null}, "structure": {"cell": {"a": 4.196, "c": 23.091}, "sites": [["Mg", "2a", 0, 0, 0], ["Mg", "4e", 0, 0, 0.1686], ["Ag", "2b", 0, 0, 0.5], ["Ag", "4d", 0, 0.5, 0.25], ["Ag", "8g", 0, 0.5, 0.0873], ["Zn", "4e", 0, 0, 0.3318]], "relaxed_in": "r²SCAN", "starting_structure": "a calculated one from the Alexandria database"}, "ground_state": {"method": "r²SCAN", "program": "dft", "energy_above_hull_meV_per_atom": 14, "magnetic_order": "none"}, "notes_on_the_results": {"notes": ["The gradients are for atoms at rest. Vzz is the tensor's principal value of largest size, in 10²¹ V/m², and η its asymmetry. C_Q is the size of eQVzz/h, for ⁶⁷Zn, which has spin 5/2 and Q = +122 mb (Stone, IAEA, INDC(NDS)-0833, 2021). A site's number counts its element's sites in the structure's order. None is given as a value, since a gradient at Zn didn't settle.", "The gradient at Zn didn't settle, since its Vzz of about +0.07 changes by 0.10 on a coarser mesh of k-points.", "Vzz at other sites: Mg1 −0.04, Mg2 −0.06, Ag1 −1.78, Ag2 +2.36, Ag3 −2.60.", "At another element's site that isn't called unsure, a coarser mesh of k-points may change the gradient by up to a quarter, or by 0.04 × 10²¹ V/m² where it is small.", "The remaining notes are on the crystal's structure and ground state.", "The crystal's relaxation began in space group C2/m with 12 atoms in the primitive cell, and ended within 0.03 Å of the higher symmetry of space group I4/mmm."]}, "run_times": {"this_property": ["r²SCAN single point with electric field gradients, 2 runs (12 atoms): 16 s (540 k-points) and 29 s (1,125 k-points) on 16 vCPUs (AMD EPYC)."]}}